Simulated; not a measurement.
{"formula": "BaAu9Zn3", "space_group": "C2/m", "property": "orbital make-up of the electronic states", "method": {"name": "r²SCAN, with Löwdin's projections of the states", "program": "our DFT code", "known_error": "In our tests on 61 crystals, our DFT code and VASP agreed within 0.05 eV on a centre and 1 point on a share nine times in ten, but another choice of orbitals often changes a share by 10 to 60% of itself, and typically moves a centre by 0.1 eV, or by 0.3 for an early metal's d and 0.7 for a metal's p."}, "notes": ["Our DFT code projects the states on free atoms' orbitals, made orthogonal by Löwdin's method, and our own script averages over energy, so counts and shares are approximate.", "A shell's centre is the mean energy of the middle 80% of its filled states, over all its element's atoms, and its marks are the means around their 10% and 90% points. Its count includes its share of the bonds, so a formally empty shell has one too.", "In our tests against measurement (in arXiv:1505.05245 and arXiv:2007.11150), r²SCAN put the d states of Zn and Cd 1.6 to 3.2 eV too high.", "Energies are from the Fermi level, and states are counted down to −12 eV, or −17 for Ba 5p and Zn 3d. A shell may have gaps between its marks, so its centre is a mean and needn't be a level. Weight in a distant band can pull a mark far out, and the centre too.", "Densities of states are of both spins, and are converged to about 5%, except beside narrow peaks and in dips. Those at the Fermi level are averaged over about 0.1 eV, so beside a steep edge they take in its tail.", "The empty d shell of Ba is projected on for the shares, and not for the counts.", "The d shell of Ba is wide enough to take in part of the neighbours' states, so its weight at the Fermi level can be too high.", "These states are calculated without spin–orbit coupling, which would split Au 5d and Ba 5p."], "caution": "Some of these results are doubtful; see the notes after them.", "structure": {"cell": {"a": 5.429, "b": 13.734, "c": 6.861, "beta": 108.64}, "sites": [["Ba", "2a", 0, 0, 0], ["Au", "2c", 0, 0, 0.5], ["Au", "8j", 0.0825, 0.3856, 0.2237], ["Au", "8j", 0.1348, 0.1789, 0.3366], ["Zn", "2d", 0, 0.5, 0.5], ["Zn", "4e", 0.25, 0.25, 0]], "relaxed_in": "r²SCAN", "starting_structure": "a calculated one from the Alexandria database"}, "values": {"filled_shells": {"Ba 5p": {"electrons_per_atom": 6.0, "centre_eV": -13.37, "lower_mark_eV": -13.4, "upper_mark_eV": -12.1}, "Au 5d": {"electrons_per_atom": 9.8, "centre_eV": -4.53, "lower_mark_eV": -6.2, "upper_mark_eV": -2.9}, "Zn 3d": {"electrons_per_atom": 10.0, "centre_eV": -7.76, "lower_mark_eV": -8.1, "upper_mark_eV": -6.8}}, "states_at_the_fermi_level_per_eV_per_atom": 0.28, "mean_states_per_eV_per_atom_in_ranges_from_the_fermi_level": {"−1.5 to 0 eV": 0.27, "−0.3 to 0 eV": 0.26, "0 to 0.3 eV": 0.28, "0 to 1.5 eV": 0.32}, "shares_at_the_fermi_level_percent": {"Au 5d": 17, "Ba 5d": 12, "Zn 3d": 1, "the rest": 71}, "states_at_the_fermi_level_per_eV_per_atom_of_its_element": {"Ba 5d": 0.43, "Au 5d": 0.07, "Zn 3d": 0.007}}, "ground_state": {"method": "r²SCAN", "program": "our DFT code", "energy_above_hull_meV_per_atom": 33, "magnetic_order": "none"}, "notes_on_the_results": {"notes": ["Within 1.5 eV of the Fermi level the density of states, per eV and atom and averaged over about 0.1 eV, is highest (0.36) at +1.30 eV. Within 1.5 eV of the Fermi level it is lowest (0.24) at −0.70 eV.", "The rest of the states lies in shells that aren't named, such as most elements' outer s, or in no orbital, as between the atoms. At the Fermi level it is so large that the named shells are a poor description. Most metals' empty p shells aren't projected on, so their neighbours' counts and shares take in part of that weight."]}, "run_times": {"this_property": ["Our DFT code, r²SCAN single point with density of states, 2 runs (13 atoms, 384 k-points, 1,960-point k-mesh for the density of states): 2.3 to 2.6 min each on 16 vCPUs (Intel Xeon).", "Of these, the runs added for the analysis of the shells (methods run: r²SCAN) used 41 vCPU-minutes.", "Of these, the runs added for the analysis of the Fermi level (methods run: r²SCAN) used 37 vCPU-minutes.", "A calculation may also rest on runs that weren't added for it."]}}